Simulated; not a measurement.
{"formula": "FePt12In3", "space_group": "P4/mmm", "property": "relaxed structure and formation energy", "method": {"name": "r²SCAN", "program": "our DFT code", "known_error": "On magnetic metals in our tests, it missed measured formation enthalpies by 0.08 eV per atom and volumes by 2% on average. Its competing phases and elements may have used any of our builds. Put on one zero, their energies agreed within 0.13 meV per atom in nine of ten, but about one magnetic run in fifty ended in another state."}, "notes": ["A learned potential took the relaxation's first steps, and DFT finished it. No distortion of lower symmetry was looked for, except any that an order of spins or orbitals brings, so the crystal may be unstable against one.", "The values with spin–orbit coupling rest on a further run, with no atom moved and the spins started along c. All the others leave it out. In our tests on six compounds, our DFT code and VASP differed by 0.01 eV per atom on average in the coupling's effect on the formation energy.", "The hull is built from a list of measured and predicted phases of these elements, in the same method. Most of those were relaxed by a learned potential and then loosely by DFT, which in a few left the potential's cell as it was.", "In our tests the cohesive energies of 22 transition metals missed by 0.4 eV per atom on average, and a compound carries its elements' errors in proportion.", "The states at the Fermi level are averaged over about 0.1 eV.", "A label such as Pt1 counts that element's sites, in the structure's order.", "Our list of phases has no other structure of this formula, so none was compared.", "r²SCAN puts the magnetic metals Cr, Fe and Co too low in energy beside many of their compounds, so one that has been made can seem unstable, most of all where that element is among its competing phases. In our tests, the formation energies of CoSb, Co₂P, Zr₂Co, HfCo₂, FeGe, FeSi and Cr₃Si lay about 0.1 to 0.2 eV per atom above measured ones, but those of Pt's alloys with Cr or Fe (CrPt₃, FePt, FePt₃ and Fe₃Pt) lay about as far below.", "r²SCAN can give a metal moments that are too large, or that the real one lacks, and can choose the wrong order."], "caution": "Some of these results are doubtful; see the notes after them.", "values": {"formation_energy_eV_per_atom": -0.399, "energy_above_hull_meV_per_atom": 0, "cohesive_energy_eV_per_atom": 5.4, "band_gap_eV": 0.0, "states_at_fermi_level_per_eV_per_atom": 0.73, "unenhanced_sommerfeld_coefficient_mJ_per_K2_per_mol_of_atoms": 1.71, "density_g_per_cm3": 18.0, "volume_Å3_per_atom": 15.8, "magnetic_order": "ferromagnetic", "kind_of_order_is_decided_in_this_method": false, "net_moment_μB_per_formula_unit": 5.2, "formation_energy_with_spin_orbit_eV_per_atom": -0.369, "band_gap_with_spin_orbit_eV": 0.0, "states_at_fermi_level_with_spin_orbit_per_eV_per_atom": 0.69, "dimensions_of_bonding": 3, "is_polar": false, "nearest_neighbours_Å": {"Fe–Pt": 2.72, "Pt–Pt": 2.72, "Pt–In": 2.82}, "neighbours": {"Fe": "12 Pt (8 at 2.72 and 4 at 2.82 Å) [cuboctahedron]", "Pt1": "8 Pt at 2.72 Å and 4 Fe at 2.82 Å [cuboctahedron]", "Pt2, Pt3 and Pt5": "4 In at 2.82 to 2.84 Å and 8 Pt at 2.82 to 2.86 Å [cuboctahedron]", "Pt4": "2 Fe at 2.72 Å, 8 Pt (2 at 2.72, 4 at 2.82 and 2 at 2.86 Å) and 2 In at 2.86 Å [cuboctahedron]", "In1 and In2": "12 Pt at 2.82 to 2.86 Å [cuboctahedron]"}, "shortest_distances_of_other_pairs_Å": {"Fe–In": 3.91, "Fe–Fe": 3.99, "In–In": 3.99}, "lowest_mixture_of_other_formulas": [{"formula": "Pt3In", "space_group": "Pm-3m", "share_of_atoms": 0.75, "formation_energy_eV_per_atom": -0.433, "structure_is_from": "the Materials Project"}, {"formula": "FePt3", "space_group": "Pm-3m", "share_of_atoms": 0.25, "formation_energy_eV_per_atom": -0.297, "structure_is_from": "the Materials Project"}], "energy_above_that_mixture_meV_per_atom": 0}, "structure": {"cell": {"a": 3.988, "c": 15.898}, "sites": [["Fe", "1a", 0, 0, 0], ["Pt", "1c", 0.5, 0.5, 0], ["Pt", "1d", 0.5, 0.5, 0.5], ["Pt", "2h", 0.5, 0.5, 0.2452], ["Pt", "4i", 0, 0.5, 0.1166], ["Pt", "4i", 0, 0.5, 0.3728], ["In", "1b", 0, 0, 0.5], ["In", "2g", 0, 0, 0.2459]], "relaxed_in": "r²SCAN", "before_relaxation": {"source": "a calculated one from the Alexandria database", "space_group": "P4/mmm", "cell": {"a": 4.026, "c": 16.007}, "sites": [["Fe", "1a", 0, 0, 0], ["Pt", "1c", 0.5, 0.5, 0], ["Pt", "1d", 0.5, 0.5, 0.5], ["Pt", "2h", 0.5, 0.5, 0.2448], ["Pt", "4i", 0, 0.5, 0.1163], ["Pt", "4i", 0, 0.5, 0.3727], ["In", "1b", 0, 0, 0.5], ["In", "2g", 0, 0, 0.2458]]}}, "notes_on_the_results": {"notes": ["Another state ties with parallel spins, which are shown by convention.", "The formation energy is relative to ferromagnetic bcc Fe, fcc Pt and tetragonal In.", "The magnetic order is undecided, since the lowest states are too close to rank with confidence."]}, "run_times": {"relaxation_and_ground_state": ["The learned potential PET-OMat, first guess at the structure, which DFT may not use (16 atoms): 8 s on 4 vCPUs (AMD EPYC).", "Our DFT code, r²SCAN single point, 2 runs (16 atoms): 19 s (196 k-points, light settings) and 20 s (32 k-points, spin-polarised) on 4 vCPUs (Intel Xeon).", "Our DFT code, r²SCAN single point, 13 runs (spin-polarised): from 13 s (16 atoms, 196 k-points, light settings) to 2.6 min (64 atoms, 64 k-points, light settings) on 16 vCPUs (Intel Xeon), summing to 11 min.", "Our DFT code, r²SCAN relaxation (16 atoms, 196 k-points, spin-polarised, 5 steps): 20 s on 16 vCPUs (Intel Xeon).", "Our DFT code, r²SCAN single point with band energies (16 atoms, 1,152 k-points, bands at 111 k-points, spin-polarised): 62 s on 16 vCPUs (Intel Xeon).", "Our DFT code, r²SCAN single point with density of states (16 atoms, 98 k-points, 784-point k-mesh for the density of states, spin-polarised): 21 s on 16 vCPUs (Intel Xeon).", "Our DFT code, r²SCAN+SOC single point with density of states (16 atoms, 98 k-points, 784-point k-mesh for the density of states): 1.7 min on 16 vCPUs (Intel Xeon).", "Together these used 3.9 vCPU-hours."]}}